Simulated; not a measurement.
{"material": "amorphous SiO₂/largely crystalline HfO₂ with an oxide layer of 75% Y and 25% Sc", "family": "dipole layers between amorphous silica and largely crystalline hafnia", "design": {"dopant": "Y", "codopant": "Sc", "share": 25}, "added_cations_1e14_per_cm2": {"Sc": 1.81, "Y": 5.44}, "method": "Learned potentials made this structure. NEP89 quenched the two films, and PET-MAD relaxed them, and then, with every mass set to 25 u, melted the middle of the stack at 5000 K, held it at 3200 K for 4.5 ps, cooled it to 1400 K in 9 ps and then to 100 K, and relaxed it. r²SCAN at 500 eV (PAW, Γ point, dipole correction) then relaxed it for up to 12 steps, towards 0.12 eV/Å. Atoms tagged 0 stayed where the potentials put them, and those tagged 2 moved as one body. The undoped stacks' and crystalline oxides' values were calculated beforehand in the DFT code, with the same PAW files. A threshold shift is the vacuum step of a blank, which is the same stack with a layer of HfO₂, less this stack's.", "check_against_measurements": "This method missed its check: for six elements, differences between mean shifts were 0.32 V off, where 0.25 was allowed and predicting no change gives 0.44. That supports a large change's direction, and not its size. The other quantities are unchecked. Measured with Sc alone, in other stacks: −0.05 V for a whole film of its oxide, with fixed charge taken out (Adachi et al., ECS Transactions 11(4), 157, 2007). Measured with Y alone, in other stacks: −0.14 V for 0.1 nm of its oxide, and −0.22 V for 0.7 nm (Zheng et al., IEEE Transactions on Electron Devices, 2022).", "limits": "There is no silicon channel, gate metal or fixed charge, and the layer was put at the interface by hand. The potentials have no explicit long-range electrostatics. PET-MAD's energies favour large dipoles more than r²SCAN's do, so it probably exaggerates differences between layers. The slab's free faces can set its gap. The melt's height is fixed by an assumed volume for each oxide, which the added thickness mostly repeats.", "note": "This is one small glass. Its step scatters from glass to glass by 0.6 to 1.2 V, depending on the layer, so only the mean of many is a prediction. A state's shares are as the DFT code divides it among the atoms, and another division would give other shares.", "zero_of_the_shifts": "The blank only adds HfO₂ to HfO₂, which should shift nothing, yet its vacuum step lies 0.26 ± 0.05 V from that of the stack with no layer, for an unknown cause. So the zero of these shifts is unsure by about that much, and those from the blank were mostly more negative than the measured ones.", "threshold_shift_of_all_cells_V": {"mean": -0.371, "standard_error": 0.071, "cells": 128, "mean_from_the_stack_with_no_layer": -0.106}, "r2SCAN": {"vacuum_step_hafnia_less_silica_eV": -1.208, "slab_gap_eV": 4.418, "highest_filled_state_shares": {"O": 0.95, "Si": 0.01, "Hf": 0.01, "Y": 0.03, "Sc": 0.0}, "lowest_empty_state_shares": {"O": 0.4, "Si": 0.0, "Hf": 0.58, "Y": 0.0, "Sc": 0.01}, "threshold_shift_V": -0.22, "largest_force_left_eV_per_angstrom": 0.075, "dopants": {"Sc": {"effective_coordination_number": 5.93, "oxygen_bond_angstrom": 2.128, "share_of_its_oxygens_on_Si": 0.25, "share_of_its_oxygens_on_Hf": 0.75}, "Y": {"effective_coordination_number": 5.49, "oxygen_bond_angstrom": 2.258, "share_of_its_oxygens_on_Si": 0.52, "share_of_its_oxygens_on_Hf": 0.56}}, "Si_O_Si_bridges": 42, "oxygens_on_one_Si": 12, "O_O_bonds": 0}, "structure_from_the_learned_potentials": {"cell_angstrom": [10.5, 10.5, 29.0], "elements": "O Si Si Si O O O Si O O O Si Si O Si O Si Si Si O Si O O Si O O O Si Si O O O O O Si O O Si O O Si O O O O Si O O Si O O O O Si O Si O O O Si Si O O Si O O O O O O O O O O O O O O O Hf O O O Hf O O O Hf O O Hf O Hf O O O O Hf O O O Hf O O Hf O O Hf Hf Hf O O O Hf O Hf O O O O O Hf Hf Hf Hf O O O Hf Hf O O Hf O O O Hf Hf Hf O Hf O O O O Y Sc Y O O O O Y O O O Y O Y Sc Y O O O", "tags": "00111100000110111001000110100110001110100111110011010100111110001101111012212111111212121221211121122221122121122121221212122111122212221121222111111111111111111111", "positions_angstrom": [[3.377, 3.662, 5.925], [4.443, 4.417, 6.909], [6.885, 6.218, 9.143], [0.632, 1.804, 13.479], [8.669, 7.725, 15.289], [1.599, 6.631, 12.147], [4.053, 10.207, 8.374], [3.452, 9.07, 7.371], [10.32, 10.194, 5.739], [0.429, 7.787, 7.022], [9.6, 4.135, 7.236], [2.779, 10.324, 12.282], [4.746, 0.519, 9.702], [0.727, 4.237, 5.281], [4.353, 4.239, 12.795], [4.904, 2.151, 9.823], [0.917, 7.85, 11.402], [1.226, 7.245, 8.37], [0.24, 4.218, 8.355], [3.021, 4.136, 13.75], [5.361, 7.169, 6.853], [0.87, 9.965, 8.194], [9.397, 2.346, 5.248], [8.278, 7.935, 11.54], [0.473, 1.331, 10.157], [4.699, 8.564, 6.467], [7.79, 9.491, 11.433], [9.644, 3.925, 5.65], [10.428, 0.563, 8.869], [1.739, 9.219, 11.793], [9.026, 10.281, 9.258], [4.219, 6.012, 6.786], [7.773, 5.666, 7.881], [6.551, 6.678, 5.861], [9.921, 2.427, 10.804], [4.909, 5.717, 13.309], [10.106, 3.707, 9.791], [0.819, 9.331, 6.693], [10.018, 0.653, 13.895], [2.749, 7.837, 8.208], [1.814, 3.294, 6.128], [7.761, 7.013, 10.274], [1.007, 2.648, 14.812], [1.947, 1.154, 12.758], [9.725, 5.697, 13.963], [5.414, 6.15, 14.784], [6.019, 4.172, 6.516], [0.948, 5.666, 8.466], [7.865, 0.182, 10.319], [6.34, 0.138, 9.737], [9.992, 1.498, 7.615], [9.858, 8.009, 11.839], [1.41, 1.772, 5.718], [4.854, 3.803, 9.846], [2.364, 9.515, 6.243], [7.235, 5.285, 6.371], [3.613, 9.979, 13.682], [5.378, 3.022, 13.07], [0.762, 7.794, 9.798], [8.739, 0.8, 14.908], [8.403, 6.541, 14.192], [4.112, 3.984, 8.434], [5.928, 7.349, 8.381], [10.37, 1.303, 6.034], [6.135, 4.876, 9.769], [8.904, 10.275, 16.174], [1.483, 3.366, 7.726], [8.787, 4.737, 16.469], [3.912, 0.122, 11.101], [8.429, 1.682, 10.832], [4.051, 4.26, 11.184], [8.346, 4.826, 5.255], [1.728, 3.999, 19.839], [3.41, 5.323, 21.935], [10.408, 0.072, 21.932], [8.552, 3.972, 19.787], [6.908, 7.85, 21.744], [8.698, 6.727, 20.04], [5.124, 4.003, 19.856], [3.4, 8.109, 19.597], [4.934, 5.165, 16.012], [3.41, 9.382, 17.844], [5.154, 6.717, 20.065], [10.409, 3.849, 23.32], [1.721, 9.277, 19.767], [8.658, 2.555, 23.692], [6.761, 4.218, 18.009], [1.659, 1.185, 22.214], [3.432, 4.19, 18.005], [5.158, 7.807, 23.7], [3.41, 3.847, 23.317], [5.109, 2.397, 15.686], [5.161, 1.184, 22.214], [1.916, 7.661, 15.236], [3.405, 6.714, 18.121], [5.12, 1.437, 20.009], [3.408, 2.596, 21.731], [10.416, 2.86, 19.654], [6.898, 9.455, 17.923], [1.663, 4.995, 23.751], [3.409, 0.069, 21.928], [8.659, 6.441, 22.232], [1.658, 2.555, 23.685], [6.859, 1.498, 18.051], [3.29, 9.107, 15.647], [8.659, 10.252, 23.748], [10.41, 5.325, 21.939], [6.912, 8.121, 19.601], [10.408, 9.104, 23.327], [1.677, 0.229, 18.261], [1.635, 1.457, 20.028], [5.159, 2.554, 23.686], [10.402, 2.6, 21.733], [8.574, 5.428, 18.352], [5.16, 4.994, 23.75], [10.398, 8.151, 19.641], [10.4, 7.852, 21.745], [8.656, 7.808, 23.706], [0.088, 1.802, 17.883], [6.908, 2.598, 21.732], [8.61, 9.234, 19.805], [8.658, 1.188, 22.217], [6.859, 2.804, 19.608], [5.161, 6.436, 22.228], [6.91, 3.847, 23.32], [8.713, 1.476, 20.022], [5.142, 9.264, 19.703], [10.447, 6.97, 17.931], [5.157, 0.215, 18.207], [3.409, 9.103, 23.323], [6.911, 5.323, 21.936], [1.66, 10.25, 23.745], [1.69, 5.448, 18.336], [5.158, 10.25, 23.746], [1.656, 7.808, 23.698], [8.661, 4.996, 23.752], [5.103, 5.475, 18.399], [3.408, 2.821, 19.62], [6.909, 9.102, 23.326], [1.61, 6.735, 20.042], [1.659, 6.438, 22.228], [6.91, 0.07, 21.932], [3.407, 7.848, 21.743], [3.377, 1.511, 17.997], [1.471, 4.816, 16.294], [6.91, 3.671, 15.89], [8.618, 0.22, 18.371], [0.047, 8.547, 16.196], [5.041, 10.241, 16.047], [7.309, 0.278, 14.296], [7.041, 5.74, 14.761], [6.864, 6.744, 18.077], [5.295, 1.085, 14.048], [8.645, 2.33, 15.423], [7.687, 7.274, 12.902], [1.693, 10.196, 16.175], [6.908, 9.012, 15.801], [10.412, 2.741, 12.315], [3.215, 3.4, 15.902], [10.296, 3.45, 16.362], [1.399, 5.746, 14.053], [10.418, 9.615, 18.133], [5.129, 7.694, 15.173], [10.412, 4.387, 18.287]]}, "structure_after_r2SCAN": {"cell_angstrom": [10.5, 10.5, 29.0], "elements": "O Si Si Si O O O Si O O O Si Si O Si O Si Si Si O Si O O Si O O O Si Si O O O O O Si O O Si O O Si O O O O Si O O Si O O O O Si O Si O O O Si Si O O Si O O O O O O O O O O O O O O O Hf O O O Hf O O O Hf O O Hf O Hf O O O O Hf O O O Hf O O Hf O O Hf Hf Hf O O O Hf O Hf O O O O O Hf Hf Hf Hf O O O Hf Hf O O Hf O O O Hf Hf Hf O Hf O O O O Y Sc Y O O O O Y O O O Y O Y Sc Y O O O", "tags": "00111100000110111001000110100110001110100111110011010100111110001101111012212111111212121221211121122221122121122121221212122111122212221121222111111111111111111111", "positions_angstrom": [[3.377, 3.662, 5.925], [4.443, 4.417, 6.909], [6.89, 6.22, 9.137], [0.642, 1.664, 13.294], [8.578, 7.447, 15.233], [1.595, 6.579, 11.912], [4.053, 10.207, 8.374], [3.452, 9.07, 7.371], [10.32, 10.194, 5.739], [0.429, 7.787, 7.022], [9.6, 4.135, 7.236], [2.771, 10.247, 12.087], [4.81, 0.518, 9.63], [0.727, 4.237, 5.281], [4.289, 4.126, 12.642], [5.034, 2.135, 9.724], [0.868, 7.826, 11.284], [1.226, 7.245, 8.37], [0.24, 4.218, 8.355], [2.939, 3.922, 13.529], [5.361, 7.169, 6.853], [0.87, 9.965, 8.194], [9.397, 2.346, 5.248], [8.275, 7.942, 11.512], [0.471, 1.35, 10.138], [4.699, 8.564, 6.467], [7.804, 9.493, 11.391], [9.644, 3.925, 5.65], [10.428, 0.563, 8.869], [1.725, 9.192, 11.546], [9.046, 10.26, 9.239], [4.219, 6.012, 6.786], [7.773, 5.666, 7.881], [6.551, 6.678, 5.861], [9.91, 2.442, 10.766], [4.724, 5.658, 13.087], [10.078, 3.725, 9.774], [0.819, 9.331, 6.693], [9.987, 0.505, 13.517], [2.749, 7.837, 8.208], [1.814, 3.294, 6.128], [7.779, 7.006, 10.257], [1.023, 2.359, 14.689], [1.976, 1.085, 12.564], [9.666, 5.599, 13.656], [5.335, 6.01, 14.537], [6.019, 4.172, 6.516], [0.948, 5.666, 8.466], [7.886, 0.174, 10.278], [6.383, 0.094, 9.666], [9.992, 1.498, 7.615], [9.852, 8.002, 11.85], [1.41, 1.772, 5.718], [4.902, 3.773, 9.794], [2.364, 9.515, 6.243], [7.235, 5.285, 6.371], [3.578, 9.804, 13.443], [5.426, 3.015, 12.925], [0.588, 7.815, 9.706], [8.686, 0.675, 14.508], [8.338, 6.368, 14.041], [4.112, 3.984, 8.434], [5.928, 7.349, 8.381], [10.37, 1.303, 6.034], [6.149, 4.876, 9.771], [8.849, 10.123, 15.743], [1.483, 3.366, 7.726], [8.679, 4.583, 16.076], [3.981, 0.148, 11.031], [8.429, 1.677, 10.796], [3.974, 4.147, 11.052], [8.346, 4.826, 5.255], [1.625, 3.87, 19.446], [3.323, 5.19, 21.507], [10.322, -0.061, 21.504], [8.453, 3.848, 19.387], [6.822, 7.717, 21.316], [8.628, 6.603, 19.608], [5.038, 3.874, 19.456], [3.34, 7.988, 19.19], [4.861, 4.997, 15.724], [3.361, 9.292, 17.478], [5.059, 6.6, 19.65], [10.323, 3.716, 22.892], [1.65, 9.147, 19.352], [8.571, 2.422, 23.264], [6.673, 4.099, 17.619], [1.572, 1.053, 21.786], [3.326, 4.092, 17.651], [5.072, 7.675, 23.272], [3.323, 3.715, 22.889], [5.001, 2.206, 15.389], [5.074, 1.052, 21.786], [1.868, 7.493, 14.904], [3.316, 6.623, 17.691], [5.034, 1.31, 19.563], [3.321, 2.464, 21.303], [10.32, 2.744, 19.248], [6.838, 9.351, 17.513], [1.576, 4.862, 23.323], [3.322, -0.063, 21.5], [8.572, 6.308, 21.803], [1.572, 2.422, 23.257], [6.805, 1.405, 17.596], [3.252, 8.917, 15.352], [8.573, 10.119, 23.32], [10.323, 5.192, 21.511], [6.836, 8.004, 19.181], [10.322, 8.972, 22.899], [1.596, 0.101, 17.862], [1.553, 1.326, 19.612], [5.073, 2.421, 23.258], [10.315, 2.468, 21.305], [8.456, 5.297, 17.945], [5.073, 4.861, 23.322], [10.325, 8.028, 19.228], [10.314, 7.719, 21.317], [8.57, 7.676, 23.278], [-0.013, 1.681, 17.486], [6.821, 2.465, 21.304], [8.533, 9.112, 19.394], [8.572, 1.055, 21.789], [6.773, 2.678, 19.187], [5.075, 6.304, 21.8], [6.824, 3.714, 22.891], [8.62, 1.348, 19.601], [5.084, 9.147, 19.29], [10.445, 6.854, 17.532], [5.105, 0.1, 17.779], [3.323, 8.97, 22.895], [6.825, 5.19, 21.508], [1.574, 10.118, 23.317], [1.59, 5.342, 17.952], [5.072, 10.117, 23.318], [1.57, 7.676, 23.27], [8.574, 4.863, 23.324], [5.012, 5.348, 17.999], [3.311, 2.7, 19.214], [6.823, 8.97, 22.898], [1.541, 6.611, 19.645], [1.573, 6.305, 21.8], [6.824, -0.063, 21.504], [3.32, 7.715, 21.315], [3.26, 1.427, 17.55], [1.371, 4.673, 15.932], [6.805, 3.464, 15.515], [8.55, 0.096, 17.956], [0.003, 8.399, 15.817], [5.003, 10.103, 15.67], [7.238, 0.195, 13.909], [6.936, 5.541, 14.421], [6.763, 6.625, 17.672], [5.21, 0.958, 13.716], [8.608, 2.198, 15.022], [7.634, 7.331, 12.873], [1.64, 10.027, 15.8], [6.868, 8.888, 15.39], [10.446, 2.754, 12.26], [3.086, 3.141, 15.66], [10.208, 3.317, 16.027], [1.364, 5.589, 13.766], [10.338, 9.497, 17.731], [5.077, 7.547, 14.937], [10.306, 4.283, 17.91]]}, "run_times": ["melt and quench of 2 cells with the learned potential PET-MAD, 64 runs (164 atoms): 2,374 to 6,176 s each on 4 vCPUs (AMD EPYC, Intel Xeon).", "r²SCAN relaxation, 128 runs (164 atoms): 116 to 1,543 s each on 16 vCPUs (AMD EPYC, Intel Xeon).", "HSE06 single point, 4 runs (164 atoms): 417 to 856 s each on 16 vCPUs (AMD EPYC, Intel Xeon)."]}